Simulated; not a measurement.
{"formula": "LiZnAsO4·H2O", "space_group": "Pna2_1", "property": "spin–orbit splittings at the band edges", "method": {"name": "r²SCAN with spin–orbit coupling", "program": "dft", "known_error": "In our tests on 11 semiconductors with no atom heavier than tellurium, r²SCAN's split-off energies were typically 5% under the measured ones (in Carrier and Wei, arXiv:cond-mat/0403409), while its gaps are usually too narrow, and its spin splittings have had only one test against measurement (Sakano et al., arXiv:1205.3005)."}, "notes": ["The bands, and so the gap, were made self-consistent with spin–orbit coupling, with no atom moved.", "Coordinates of k are in the reciprocal axes of the conventional cell.", "The remaining notes are on the crystal's structure and ground state.", "The gap in r²SCAN is typically 20 to 30% too narrow, by our tests."], "structure": {"cell": {"a": 11.032, "b": 8.221, "c": 5.098}, "sites": [["Li", "4a", 0.1827, 0.1737, 0], ["Zn", "4a", 0.1222, 0.3685, 0.499], ["H", "4a", 0.0167, 0.9609, 0.3431], ["H", "4a", 0.035, 0.8312, 0.5677], ["As", "4a", 0.1674, 0.5828, 0.9945], ["O", "4a", 0.0182, 0.0838, 1.0028], ["O", "4a", 0.0418, 0.6842, 0.9034], ["O", "4a", 0.1639, 0.3923, 0.867], ["O", "4a", 0.183, 0.5665, 0.3239], ["O", "4a", 0.2115, 0.1803, 0.3694]], "relaxed_in": "r²SCAN", "starting_structure": "a measured one from the Crystallography Open Database"}, "values": {"r²SCAN_gap_without_the_coupling_eV": 4.01, "r²SCAN_gap_with_the_coupling_eV": 4.01, "valence_top_at": "near k = (0, 0.46, 0)", "conduction_bottom_at": "Γ", "valence_spin_splitting_meV": 7, "valence_spin_splitting_coefficient_α_eV_Å": 0.11, "conduction_spin_splitting_meV": 0, "conduction_spin_splitting_coefficient_α_eV_Å": "under 0.05"}, "ground_state": {"method": "r²SCAN", "program": "dft", "energy_above_hull_meV_per_atom": 15, "magnetic_order": "none"}, "notes_on_the_results": {"notes": ["Without the coupling, neither edge is a threefold level that lies clear of the other bands, so no split-off energy is given.", "Spins at the valence edge: the band's two branches lie 6.8 meV apart. The edge lies 0.032 Å⁻¹ from the zone-boundary point k = (0, 0.5, 0), where time reversal makes them meet, and 1.9 meV higher than the band there. Near that point they part by 2αk, with a linear coefficient α of 0.11 eV Å along [0 1 0] and next to nothing across it. The spins keep mostly to one axis, along [1 0 0]. Their component along it makes up 100% of their squared length, with each direction of k weighted by its splitting squared. Rashba's pattern makes up 50% of the spins' squared length, with the same weights.", "Spins at the conduction edge: the band's two branches lie within 1 meV of each other. Near Γ they have no splitting that is linear in k, or one with a coefficient under 0.05 eV Å."]}, "run_times": {"this_property": ["r²SCAN+SOC single point with band energies (40 atoms, 24 k-points, with a search for the band edges over many further k-points): 2.6 min on 16 vCPUs (AMD EPYC)."]}}